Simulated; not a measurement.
{"formula": "Ag5CoF8", "space_group": "I-4", "property": "magnetic ground state among collinear orders", "method": {"name": "r²SCAN+U (U = 2.3 eV on Co)", "program": "dft", "known_error": "On oxides and halides with a U in our tests, it told rightly whether a magnet has a net moment or is an antiferromagnet in 158 of 184, missed measured ordered moments by 0.3 μB on average, and gave an order to 10 of 11 that really have none. Its competing phases and elements may have used any of our builds. Put on one zero, their energies agreed within 0.13 meV per atom in nine of ten, but about one magnetic run in fifty ended in another state."}, "notes": ["The moments are spins alone, and a site's is that within a sphere whose radius is about 0.4 of its atom's shortest bond.", "A label such as Ag1 counts that element's sites, in the structure's order."], "caution": "Some of these results are doubtful; see the notes after them.", "values": {"magnetic_order": "ferromagnetic", "kind_of_order_is_decided_in_this_method": true, "net_moment_μB_per_formula_unit": 4.0, "magnetisation_T": 0.26, "site_moments_μB": {"Ag1": 0.48, "Co": 2.64, "F1": 0.03, "F2": 0.1}, "list_of_orders": [{"order": "parallel spins", "energy_meV_per_magnetic_atom": 0}, {"order": "spins opposed in 1/4 of the Ag1–Co pairs at 3.93 Å and none of the Ag1–Ag1 pairs at 6.80 Å", "energy_meV_per_magnetic_atom": 1.7}, {"order": "spins opposed in 1/4 of the Ag1–Co pairs at 3.93 Å and half of the Ag1–Ag1 pairs at 6.80 Å", "energy_meV_per_magnetic_atom": 2.1}, {"order": "spins opposed in all of the Ag1–Co pairs at 3.93 Å and none of the Ag1–Ag1 pairs at 6.80 Å", "energy_meV_per_magnetic_atom": 6.5}]}, "structure": {"cell": {"a": 6.798, "c": 7.908}, "sites": [["Ag", "2a", 0, 0, 0], ["Ag", "8g", 0.0795, 0.2555, 0.6388], ["Co", "2c", 0, 0.5, 0.25], ["F", "8g", 0.0562, 0.2203, 0.3138], ["F", "8g", 0.0568, 0.3055, 0.9787]], "relaxed_in": "r²SCAN+U (U = 2.3 eV on Co)", "starting_structure": "a calculated one from the Alexandria database"}, "ground_state": {"method": "r²SCAN+U", "program": "dft", "energy_above_hull_meV_per_atom": 40}, "notes_on_the_results": {"notes": ["By their coarse meshes of k-points, the list's energies can be several meV off.", "The crystal's relaxation moved far from the starting structure.", "This is the lowest state found from 13 collinear starts. The list's distances and energies, per magnetic atom, are from rougher runs with fewer k-points, on the structure relaxed from parallel spins. With the full k-points, and relaxed only where that promised a gain, the best other state of short period (spins opposed in 1/4 of the Ag1–Co pairs at 3.93 Å and half of Ag1–Ag1 at 6.80 Å) lies 2.1 meV per magnetic atom higher. An order that turns over less often, as with two layers up and two down, or unevenly, as with one spin in four, lies closer to parallel spins, at +1.7 meV per magnetic atom with the full k-points, but isn't counted as the best other state. The list leaves out further states, from +3.3 up. The atoms that count as magnetic here are 1/5 of the Ag and all of the Co.", "The electrons with a U may settle in several states, and this is the lowest that a search found in this cell.", "The crystal has moments on Ag, which has no U, and in our tests on such compounds the gap in r²SCAN+U was typically a third of HSE06's."]}}